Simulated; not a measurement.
{"material": "amorphous Si₇₅Al₂₅ oxynitride with 73% N", "nominal_atomic_percent": {"Al": 10.53, "N": 42.25, "O": 15.62, "Si": 31.6}, "how_its_cells_were_made": "The learned potential PET-MAD-S 1.6 cooled 6 melts of about 102 atoms (starting temperature 3700 to 4300 K) at 82 to 94 K/ps, with its pressure corrected to DFT's, to 45% of their starting temperature, and then to 300 K in a few ps. VASP, in r²SCAN+rVV10 without spin, then relaxed each glass's atoms and volume at 0 K. Springs kept the hot anions from pairing. So fast a quench leaves more disorder than a real glass has, and the composition may really crystallise or unmix.", "cell": "Number 6 of 6. One cell's values scatter about the glass's.", "atoms_in_the_cell": {"Al": 10, "N": 44, "O": 15, "Si": 33}, "structure": {"method": "A learned potential's quench, last relaxed in r²SCAN+rVV10 by our DFT code.", "cubic_cell_side_angstrom": 10.526, "positions_angstrom": {"Al": [[5.05, 4.06, 6.09], [0.92, 3.61, 6.58], [10.49, 4.86, 0.87], [2.72, 8.37, 5.0], [3.55, 8.61, 2.45], [4.75, 9.97, 7.22], [2.23, 5.94, 10.28], [8.63, 6.14, 2.7], [6.89, 5.77, 5.36], [2.9, 1.43, 1.48]], "N": [[5.48, 8.3, 7.91], [1.46, 2.52, 7.95], [8.07, 8.12, 9.55], [2.5, 7.29, 3.43], [2.1, 4.44, 3.7], [7.5, 2.72, 8.39], [1.71, 7.84, 6.32], [10.51, 8.66, 2.7], [8.48, 0.36, 9.06], [4.55, 3.55, 4.35], [5.29, 2.3, 9.92], [8.98, 5.87, 0.93], [4.48, 2.83, 1.56], [7.78, 5.16, 3.93], [0.05, 9.12, 10.43], [6.96, 3.68, 5.78], [6.1, 0.69, 7.45], [6.23, 6.67, 10.41], [4.47, 2.96, 7.45], [5.51, 9.45, 10.33], [6.65, 7.83, 5.14], [0.03, 9.22, 8.02], [9.55, 8.37, 5.34], [3.84, 5.0, 10.23], [1.09, 0.6, 1.73], [6.39, 0.82, 1.87], [10.47, 3.41, 2.12], [10.16, 2.29, 10.19], [2.59, 1.75, 3.33], [1.83, 7.11, 8.98], [10.34, 6.64, 7.33], [2.46, 2.46, 10.52], [8.8, 1.54, 6.41], [0.01, 0.39, 4.37], [3.7, 10.23, 1.32], [10.34, 5.91, 3.53], [1.47, 6.02, 1.5], [7.96, 9.87, 3.73], [5.36, 8.93, 2.81], [5.19, 5.88, 6.11], [4.47, 5.53, 2.28], [8.31, 2.09, 3.74], [9.21, 0.53, 1.62], [3.65, 7.61, 0.69]], "O": [[2.42, 9.7, 3.86], [8.32, 5.45, 9.0], [9.43, 4.16, 7.06], [7.94, 9.39, 7.03], [6.54, 3.47, 2.57], [2.63, 9.57, 9.41], [7.68, 2.52, 0.48], [10.5, 3.2, 4.91], [7.95, 6.54, 6.69], [4.27, 8.73, 5.79], [2.39, 2.68, 5.77], [3.33, 0.49, 7.16], [0.92, 4.56, 9.88], [7.69, 7.57, 2.63], [1.88, 5.05, 6.86]], "Si": [[2.8, 5.71, 2.74], [6.31, 8.2, 9.45], [5.28, 7.52, 6.39], [6.11, 2.25, 0.94], [8.03, 8.14, 6.06], [7.98, 6.48, 10.27], [4.72, 6.21, 0.59], [5.44, 10.01, 1.49], [10.46, 9.84, 1.41], [0.11, 8.2, 6.65], [3.0, 2.07, 7.25], [8.12, 3.07, 6.87], [9.07, 5.7, 7.63], [7.79, 0.45, 7.46], [2.96, 3.05, 4.26], [10.34, 1.88, 1.37], [9.55, 1.71, 4.88], [9.28, 9.34, 9.25], [5.77, 2.17, 8.29], [7.44, 3.54, 4.01], [1.14, 2.89, 9.56], [0.39, 4.28, 3.53], [8.5, 1.98, 9.69], [3.94, 3.31, 10.46], [3.79, 9.15, 10.46], [9.62, 9.42, 4.02], [6.81, 8.53, 3.53], [1.24, 8.72, 9.19], [7.89, 0.73, 2.7], [1.53, 0.49, 3.48], [1.52, 6.5, 7.41], [0.8, 7.09, 2.78], [4.96, 3.95, 2.76]]}}, "density": {"method": "The volume that VASP's r²SCAN+rVV10 gave after the learned potential's quench.", "known_error": "It was 4% from the measured density (root mean square) in 45 oxide glasses and dense films.", "g_per_cm3": 2.92}, "thermal_conductivity": {"method": "Calculated by the harmonic theory of Allen and Feldman, in r²SCAN+rVV10 without spin, by our plane-wave PAW DFT code. That relaxed the cell's atoms again at its volume, to 0.003 eV/Å, and found its force constants by perturbation theory, at 500 eV and Γ. They were interpolated to 4×4×4 wavevectors, with the long-ranged forces of the Born charges. A mode's diffusivity sums its couplings to the others by the heat flux, and we gave that sum's delta function a Gaussian's standard deviation of 1.7 meV, which is four spacings of the lower half of the modes. The modes have Bose–Einstein statistics, and the structure is frozen at every temperature. Anharmonicity, the long free paths of sound waves, any electrons' heat and a film's interfaces are left out.", "known_error": "It usually reads low, and it failed its check on films. For about 55 bulk oxide glasses at room temperature, it gave a median 0.8 of the measured value, and 0.65 to 1.1 for eight in ten. About a quarter of those were measured as diffusivities, which we multiplied by our own heat capacities. For 19 oxide and nitride films the median was 0.8 too, but that range was 0.5 to 1.6, and it predicted the changes between one laboratory's films no better than assuming none. In–Zn and In–Ga–Zn oxides read 0.45 to 0.75, and no oxide of Hf or Zr could be checked. Other temperatures are nearly unchecked, and the cold values can be much lower still, as Si₃N₄'s was at 100 K.", "cautions": ["Some of these results are doubtful; see the notes after them."], "at_300_k_w_per_m_k": 1.35, "along_x_y_and_z_at_300_k_w_per_m_k": [1.35, 1.44, 1.26], "by_temperature_w_per_m_k": {"100 K": 0.492, "150 K": 0.796, "200 K": 1.03, "250 K": 1.21, "300 K": 1.35, "400 K": 1.53, "500 K": 1.64, "600 K": 1.71}, "notes_on_the_results": {"cautions": ["In this cell, halving or doubling the Gaussian changes the value at 100 K by 17%."]}}, "dielectric_response": {"method": "Perturbation theory in r²SCAN+rVV10 by our DFT code, on a shifted 2×2×2 mesh, with the ions' part from the harmonic modes at Γ. One soft mode can dominate that part in a cell.", "known_error": "These weren't themselves checked against measurements. In 356 oxide cells both constants were a median 2% above those of a method in VASP, whose static constant erred by about 25% against measured oxides. That one was 1.6 to 1.8 times too high for five of nine films with much La or Zr, and only 0.4 to 0.6 of the four highest measured constants, those of Nb₂O₅, SrTa₂O₆, LaLuO₃ and a bismuth borate.", "electronic_dielectric_constant": 3.6, "static_dielectric_constant": 7.79, "mean_born_charges_e": {"Al": 2.81, "N": -2.35, "O": -2.03, "Si": 3.2}}, "run_times": ["r²SCAN+rVV10 relaxation, perturbation theory with a field and Allen–Feldman sums in our DFT code (102 atoms): 354 s on 16 vCPUs (AMD EPYC)."]}